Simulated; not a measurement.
{"formula": "Nb2Ge", "space_group": "I4/mcm", "property": "electron–phonon coupling and superconductivity", "method": {"name": "Harmonic phonons and their coupling to the electrons by linear response in r²SCAN, without spin–orbit coupling, and then the isotropic Eliashberg equations, with an assumed μ* of 0.13, the conventional value (arXiv:cond-mat/9604124), which we take at the phonons' root mean square energy", "program": "dft", "known_error": "In our tests on 39 superconductors it gave 0.3 to 5.5 times the measured transition temperature, and typically 1.3 times, on 20 its λ was typically 1.5 times the value inferred from experiment, and a few metals that hardly superconduct, or don't, got transitions of up to 12 K."}, "notes": ["The mesh of phonons stands for a supercell 15 Å wide. The electrons' smearing of 0.4 eV, with which the phonons were calculated, can hide a weak charge-density wave. For the sums over the Fermi surface, the phonons and their coupling were interpolated onto a much denser mesh.", "Our own script gets the gap at 0 K, which is Δ and not 2Δ, from the isotropic transition by Mitrović's fit, the coherence length from that gap, and the penetration depth from λ and the plasma energy, as means over directions for a crystal without defects."], "caution": "The crystal's structure or ground state is in some doubt; see the notes after the results.", "structure": {"cell": {"a": 6.195, "c": 5.325}, "sites": [["Nb", "8h", 0.1595, 0.6595, 0], ["Ge", "4a", 0, 0, 0.25]], "relaxed_in": "r²SCAN", "starting_structure": "a calculated one from the Alexandria database"}, "values": {"electron_phonon_coupling_lambda": 0.72, "lambda_by_the_element_that_moves": {"Nb": 0.55, "Ge": 0.17}, "three_lowest_branches_share_of_lambda_percent": 37, "most_strongly_coupled_share_of_the_zone_that_gives_half_of_lambda_percent": 41, "superconducting_temperature_K": 5.3, "superconducting_temperature_at_other_mu_star_K": {"0.10": 7.0, "0.16": 3.8}, "superconducting_temperature_anisotropic_K": 6.5, "superconducting_temperature_by_mcmillans_formula_K": 5.6, "superconducting_temperature_by_allen_and_dynes_formula_K": 5.8, "superconducting_gap_meV": 0.82, "gap_spread_percent": 78, "london_penetration_depth_nm": 78, "coherence_length_nm": 49, "sommerfeld_coefficient_with_phonon_enhancement_mJ_per_K2_per_mol_of_formula_units": 8.1, "states_of_both_spins_at_fermi_level_per_eV_per_atom": 0.67, "plasma_energy_eV": 3.3, "root_mean_square_fermi_speed_1e6_m_per_s": 0.33, "coupling_weighted_logarithmic_mean_phonon_energy_meV": 16, "coupling_weighted_root_mean_square_phonon_energy_meV": 19, "lambda_times_mean_square_phonon_energy_meV2": 250, "phonon_energy_below_which_half_of_lambda_lies_meV": 16, "highest_phonon_energy_meV": 37}, "measured": ["Measured on GeNb2 (phase not stated): superconducting temperature 1.9 K."], "ground_state": {"method": "r²SCAN", "program": "dft", "energy_above_hull_meV_per_atom": 85, "magnetic_order": "none"}, "notes_on_the_results": {"notes": ["The anisotropic transition temperature is from equations that let the gap vary over the Fermi surface, and follow the density of states away from the Fermi level. At a quarter of that temperature, the middle 90% of the states at the Fermi level have gaps of 0.65 to 1.39 meV, a spread of 78% of their mean.", "With an eighth of the points on the mesh for the Fermi surface, λ comes out within 1%, and the transition within 0.1 K. The full mesh's density of states is within 3% of the converged one. The phonons' own mesh wasn't refined. The phonons were calculated directly at none of the wavevectors that would double the primitive cell, so an instability there could be missed.", "The remaining notes are on the crystal's structure and ground state.", "The crystal lies 85 meV per atom above another structure of this formula, one from Alexandria in space group Pnma."]}, "run_times": {"this_property": ["r²SCAN single point, 2 runs (6 atoms): 7 s (5×5×5 k-mesh) and 8 s (864 k-points) on 4 vCPUs.", "r²SCAN relaxation (6 atoms, 360 k-points, 2 steps): 14 s on 4 vCPUs (Intel Xeon Platinum 8175M).", "r²SCAN DFPT electron–phonon coupling with its ground state, Boltzmann resistivity and Eliashberg equations (6 atoms, 6×6×6 k-mesh, 3×3×3 q-mesh, 16×16×16 fine k- and q-mesh): 5.2 min on 60 vCPUs (Intel Xeon).", "Together these used 5.3 vCPU-hours."]}}